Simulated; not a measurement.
{"formula": "Hf3TiIn2C2", "space_group": "P3m1", "property": "optical response and colour of a metal", "method": {"name": "r²SCAN", "program": "dft", "known_error": "In our tests on 21 metals, its reflectance near 633 nm missed the measured one by 4 percentage points in the median, but by 19 to 28 in copper, TiN and AuAl₂, and in an earlier test by 38 in VN."}, "notes": ["The spectrum is that of independent particles, without local fields or spin–orbit coupling. The free electrons' damping isn't calculated, but taken as 0.1 eV. The transitions between bands are smeared by 0.1 eV, and their lifetimes, which would smooth peaks and dips, are left out.", "A reflectance is a flat surface's at normal incidence, and the colour is that of its mirror reflection in daylight. They and ε are means over polarisations. The film is free-standing and has that mean ε, and the sunlight is AM1.5G. The sphere is far smaller than the wavelength, and a value for a range is a mean over photon energy.", "The lowest plasmon is taken as the first energy at which ε₁ rises through zero with an ε₂ under 2, or under 5 if that zero is sharp. The strongest peak of energy loss can lie far higher. Over 8 eV ε₁ often grazes zero, so the plasmon can be many eV wide, and another zero could have counted. Its energy hasn't been tested against measurement."], "values": {"unscreened_plasma_energy_of_free_electrons_eV": 3.97, "least_unscreened_plasma_energy_over_polarisations_eV": 1.85, "polarisation_of_plasmon_and_onset": "across c", "lowest_plasmon_eV": 15.03, "interband_onset_eV": null, "reflectance_percent": {"450 nm": 47, "550 nm": 51, "633 nm": 50, "650 nm": 50}, "permittivity_at_633_nm": {"ε1": 4.4, "ε2": 17}, "interband_ε2": {"0.5 eV": 20, "0.75 eV": 23, "1 eV": 27, "1.25 eV": 18, "1.5 eV": 19, "2 eV": 17, "3 eV": 13, "5 eV": 11}, "colour_CIELAB": {"L*": 76, "a*": -2, "b*": 3, "C*": 4}, "sunlight_absorbed_by_an_opaque_piece_percent": 48, "daylight_through_a_10_nm_film_percent": 25, "width_of_hyperbolic_range_eV": 0.0, "absorption_of_a_small_sphere_in_water_um2_per_um3": {"400 to 700 nm": 15, "700 to 1350 nm": 5.3}, "mean_interband_ε2_from_800_to_2500_nm": 22}, "structure": {"cell": {"a": 3.274, "c": 14.627}, "sites": [["Hf", "1a", 0, 0, 0], ["Hf", "1a", 0, 0, 0.3413], ["Hf", "1b", "1/3", "2/3", 0.5092], ["Ti", "1b", "1/3", "2/3", 0.8426], ["In", "1a", 0, 0, 0.6806], ["In", "1b", "1/3", "2/3", 0.1707], ["C", "1c", "2/3", "1/3", 0.425], ["C", "1c", "2/3", "1/3", 0.9156]], "relaxed_in": "r²SCAN", "starting_structure": "a calculated one, made by putting other elements into a structure from the Materials Project or the Crystallography Open Database and relaxing it with the learned potential PET-OMat"}, "ground_state": {"method": "r²SCAN", "program": "dft", "energy_above_hull_meV_per_atom": 16, "magnetic_order": "none"}, "notes_on_the_results": {"notes": ["The free electrons' plasma energy is 3.97 eV (4.7 across c and 1.9 along c). The plasmon is given for light polarised across c, where the crystal conducts best. That polarisation's ε₁ first rises through zero at 1.32 eV, but with an ε₂ of 20 that is too damped to count as a plasmon. The lowest zero that is sharp, or has little loss, is the plasmon at 15.03 eV.", "Up to 8 eV, the mean ε₂ of the transitions between bands has local peaks of 27 at 1.0 eV and 21 at 1.6 eV. For light polarised across c, the ε₂ of the transitions between bands is already over 1 at 0.3 eV, the lowest energy that is looked at, so no onset is given. A clear window, in which it stays under 1 just above the plasmon, is looked for only where the plasmon lies under 5 eV.", "At 633 nm, depending on the polarisation, it reflects 52% across c and 45% along c, a contrast of 7 points.", "The absorption of a small sphere of it in water has no strong, clear peak between 0.5 and 5 eV, but rises to 47 μm² per μm³ by 5 eV. The sphere's plasmon needs ε₁ near −3.5 and a small ε₂.", "From 0.35 eV to 1.32 eV, ε₁ is negative for one polarisation and positive for another, and that is the widest of several such stretches. But to count as hyperbolic it has to be larger in size than ε₂ in both, and no such range is 0.05 eV wide. Within that stretch it comes nearest at 0.62 eV, where ε is −23 + 31i across c and 15 + 21i along c."]}, "run_times": {"this_property": ["r²SCAN single point with independent-particle optics (8 atoms, 441 k-points, 125 bands, k·p interpolation between the k-points): 78 s on 4 vCPUs (AMD EPYC)."]}}